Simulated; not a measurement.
{"material": "amorphous SiO₂/largely crystalline HfO₂ with an oxide layer of 75% B and 25% Sn", "family": "dipole layers between amorphous silica and largely crystalline hafnia", "design": {"dopant": "Sn", "codopant": "B", "share": 75}, "added_cations_1e14_per_cm2": {"B": 5.44, "Sn": 1.81}, "method": "Learned potentials made this structure. NEP89 quenched the two films, and PET-MAD relaxed them, and then, with every mass set to 25 u, melted the middle of the stack at 5000 K, held it at 3200 K for 4.5 ps, cooled it to 1400 K in 9 ps and then to 100 K, and relaxed it. r²SCAN at 500 eV (PAW, Γ point, dipole correction) then relaxed it for up to 12 steps, towards 0.12 eV/Å. Atoms tagged 0 stayed where the potentials put them, and those tagged 2 moved as one body. The undoped stacks' and crystalline oxides' values were calculated beforehand in the DFT code, with the same PAW files. A threshold shift is the vacuum step of a blank, which is the same stack with a layer of HfO₂, less this stack's.", "check_against_measurements": "This method missed its check: for six elements, differences between mean shifts were 0.32 V off, where 0.25 was allowed and predicting no change gives 0.44. That supports a large change's direction, and not its size. The other quantities are unchecked. No measured shift was compared for B. No measured shift was compared for Sn.", "limits": "There is no silicon channel, gate metal or fixed charge, and the layer was put at the interface by hand. The potentials have no explicit long-range electrostatics. PET-MAD's energies favour large dipoles more than r²SCAN's do, so it probably exaggerates differences between layers. The slab's free faces can set its gap. The melt's height is fixed by an assumed volume for each oxide, which the added thickness mostly repeats.", "note": "This is one small glass. Its step scatters from glass to glass by 0.6 to 1.2 V, depending on the layer, so only the mean of many is a prediction. A state's shares are as the DFT code divides it among the atoms, and another division would give other shares.", "zero_of_the_shifts": "The blank only adds HfO₂ to HfO₂, which should shift nothing, yet its vacuum step lies 0.26 ± 0.05 V from that of the stack with no layer, for an unknown cause. So the zero of these shifts is unsure by about that much, and those from the blank were mostly more negative than the measured ones. This layer's mean shift is negative from the blank and positive from the stack with no layer, so the calculation doesn't show which way it moves a threshold.", "threshold_shift_of_all_cells_V": {"mean": -0.013, "standard_error": 0.08, "cells": 111, "mean_from_the_stack_with_no_layer": 0.24}, "r2SCAN": {"vacuum_step_hafnia_less_silica_eV": -0.551, "slab_gap_eV": 2.856, "highest_filled_state_shares": {"O": 0.96, "Si": 0.0, "Hf": 0.04, "Sn": 0.0, "B": 0.0}, "lowest_empty_state_shares": {"O": 0.56, "Si": 0.01, "Hf": 0.11, "Sn": 0.29, "B": 0.03}, "threshold_shift_V": -0.715, "largest_force_left_eV_per_angstrom": 0.078, "dopants": {"B": {"effective_coordination_number": 2.97, "oxygen_bond_angstrom": 1.372, "share_of_its_oxygens_on_Si": 0.22, "share_of_its_oxygens_on_Hf": 0.72}, "Sn": {"effective_coordination_number": 5.01, "oxygen_bond_angstrom": 2.034, "share_of_its_oxygens_on_Si": 0.18, "share_of_its_oxygens_on_Hf": 0.73}}, "Si_O_Si_bridges": 44, "oxygens_on_one_Si": 8, "O_O_bonds": 0}, "structure_from_the_learned_potentials": {"cell_angstrom": [10.5, 10.5, 29.0], "elements": "O O Si O O O O O O Si Si O Si Si Si O O O Si O O O Si O O O Si Si O O Si O O O Si O Si O O Si O O O O O Si O Si O Si Si O O Si Si Si O O O O O Si O O O O Si Si O O O O Hf O O Hf Hf O O Hf O O O Hf O O O O O O O O O Hf O O O Hf Hf O O Hf O Hf O O Hf O Hf O Hf O O O Hf O Hf Hf O O O O O Hf Hf O Hf Hf Hf Hf O O O O O O Hf O O O O Hf O O Sn B Sn B O O O O B O O O O O B O B B O O O", "tags": "011110111000001011111011111000010110111000100010011000110110111011010101211221211111222112112222112221111222212121111222221121121111112211222222111111111111111111111", "positions_angstrom": [[4.499, 5.243, 8.182], [1.839, 2.864, 10.073], [5.63, 4.302, 12.053], [7.049, 7.302, 12.93], [2.826, 8.388, 12.019], [5.368, 9.921, 8.012], [7.08, 4.696, 12.567], [9.586, 0.408, 10.156], [9.339, 8.319, 9.448], [0.792, 3.009, 8.833], [7.914, 2.068, 6.558], [8.447, 5.785, 8.692], [2.76, 0.124, 5.818], [0.438, 2.083, 6.048], [8.545, 6.925, 9.811], [2.792, 8.955, 5.405], [0.816, 6.915, 12.883], [8.121, 9.272, 11.58], [10.197, 5.879, 12.353], [7.04, 7.329, 10.258], [7.296, 1.799, 14.835], [0.823, 3.657, 5.663], [3.973, 8.525, 10.903], [6.006, 0.954, 10.031], [0.306, 9.111, 11.572], [7.926, 2.198, 11.229], [6.427, 0.538, 14.289], [3.788, 9.513, 8.206], [1.086, 4.467, 8.114], [6.609, 2.054, 5.553], [2.963, 7.455, 6.236], [4.255, 7.204, 10.035], [4.731, 3.863, 5.928], [5.435, 2.718, 11.913], [4.213, 5.642, 9.73], [4.02, 1.155, 5.4], [1.949, 4.086, 11.158], [9.297, 6.41, 11.133], [5.393, 8.866, 11.612], [8.201, 5.135, 7.235], [9.337, 1.757, 5.805], [6.716, 5.608, 6.666], [10.359, 2.045, 12.101], [8.079, 3.522, 7.263], [2.84, 0.066, 7.437], [6.01, 0.874, 8.428], [5.358, 4.93, 10.613], [5.057, 2.26, 6.086], [9.622, 5.495, 6.465], [9.442, 1.898, 10.783], [6.466, 1.568, 11.449], [3.342, 8.028, 7.713], [1.396, 0.926, 5.358], [5.08, 5.308, 6.653], [1.327, 8.434, 12.636], [7.494, 5.892, 13.598], [7.493, 1.018, 7.749], [0.448, 3.428, 13.959], [4.617, 4.811, 13.282], [1.676, 6.366, 6.252], [2.789, 5.201, 10.357], [6.874, 8.214, 11.618], [9.858, 2.928, 9.607], [4.261, 6.503, 5.855], [3.507, 9.625, 9.804], [9.136, 5.687, 13.6], [0.707, 5.04, 6.602], [9.489, 9.391, 10.687], [0.707, 1.94, 7.63], [2.723, 3.616, 12.518], [5.08, 1.998, 7.699], [6.427, 0.536, 12.685], [9.156, 4.596, 22.103], [4.434, 0.27, 17.777], [5.774, 7.289, 19.26], [3.904, 2.009, 23.209], [7.404, 2.01, 23.211], [6.243, 5.135, 17.484], [5.654, 5.958, 23.584], [1.999, 9.008, 18.325], [2.438, 10.231, 19.814], [9.192, 10.257, 15.968], [8.798, 4.499, 19.986], [1.059, 0.037, 15.461], [0.4, 8.732, 21.827], [9.157, 3.154, 23.633], [3.904, 8.732, 21.824], [9.787, 3.039, 16.374], [9.143, 1.701, 18.577], [3.908, 6.01, 21.625], [5.76, 10.105, 19.892], [0.127, 8.038, 17.99], [7.399, 8.73, 21.826], [9.149, 9.844, 22.11], [7.402, 6.012, 21.625], [9.15, 0.71, 23.583], [3.108, 2.564, 18.514], [9.649, 6.851, 16.673], [5.652, 9.848, 22.113], [7.409, 3.481, 21.817], [2.153, 3.151, 23.626], [9.332, 9.698, 18.173], [0.532, 5.667, 15.992], [4.736, 5.539, 15.757], [7.348, 0.16, 17.759], [0.405, 6.012, 21.624], [5.657, 4.598, 22.102], [5.653, 0.713, 23.589], [0.401, 7.255, 23.213], [5.709, 2.185, 19.686], [3.903, 7.256, 23.213], [3.706, 5.485, 17.456], [9.148, 8.4, 23.638], [5.692, 4.833, 19.992], [1.119, 3.827, 15.727], [4.948, 8.252, 16.743], [7.238, 5.838, 19.321], [0.403, 2.008, 23.207], [2.152, 5.956, 23.58], [3.907, 3.48, 21.815], [2.153, 0.709, 23.58], [0.4, 0.761, 21.624], [8.867, 10.005, 19.991], [9.618, 3.685, 18.381], [7.399, 7.256, 23.214], [5.23, 3.331, 16.4], [4.049, 1.098, 19.609], [2.152, 9.843, 22.108], [7.338, 1.168, 19.637], [3.998, 5.973, 19.357], [3.048, 4.303, 14.862], [2.245, 1.728, 15.766], [1.124, 3.754, 18.04], [7.332, 3.037, 17.614], [3.91, 0.761, 21.626], [2.152, 8.399, 23.636], [6.073, 8.963, 18.177], [0.672, 10.445, 17.486], [7.4, 0.762, 21.627], [0.405, 3.481, 21.813], [5.65, 8.402, 23.642], [2.156, 4.595, 22.102], [9.153, 5.958, 23.582], [5.655, 3.156, 23.628], [4.122, 1.634, 16.382], [2.278, 3.625, 18.814], [8.352, 1.65, 16.46], [3.768, 8.167, 16.028], [8.928, 8.063, 15.242], [1.338, 9.235, 14.032], [8.784, 5.471, 17.759], [10.483, 1.172, 14.291], [6.282, 3.816, 17.213], [3.706, 7.152, 15.142], [0.53, 4.681, 11.635], [7.18, 9.654, 14.777], [6.679, 5.746, 14.982], [4.928, 0.617, 14.89], [8.391, 9.29, 15.257], [7.969, 8.114, 17.92], [0.075, 2.228, 13.433], [3.388, 4.224, 13.527], [2.514, 4.516, 19.821], [2.707, 9.031, 16.386], [2.867, 7.548, 19.21]]}, "structure_after_r2SCAN": {"cell_angstrom": [10.5, 10.5, 29.0], "elements": "O O Si O O O O O O Si Si O Si Si Si O O O Si O O O Si O O O Si Si O O Si O O O Si O Si O O Si O O O O O Si O Si O Si Si O O Si Si Si O O O O O Si O O O O Si Si O O O O Hf O O Hf Hf O O Hf O O O Hf O O O O O O O O O Hf O O O Hf Hf O O Hf O Hf O O Hf O Hf O Hf O O O Hf O Hf Hf O O O O O Hf Hf O Hf Hf Hf Hf O O O O O O Hf O O O O Hf O O Sn B Sn B O O O O B O O O O O B O B B O O O", "tags": "011110111000001011111011111000010110111000100010011000110110111011010101211221211111222112112222112221111222212121111222221121121111112211222222111111111111111111111", "positions_angstrom": [[4.499, 5.243, 8.182], [1.904, 2.842, 10.015], [5.757, 4.262, 11.998], [7.166, 7.252, 12.94], [2.941, 8.312, 11.999], [5.368, 9.921, 8.012], [7.217, 4.676, 12.461], [9.688, 0.344, 10.128], [9.453, 8.264, 9.468], [0.792, 3.009, 8.833], [7.914, 2.068, 6.558], [8.447, 5.785, 8.692], [2.76, 0.124, 5.818], [0.438, 2.083, 6.048], [8.629, 6.89, 9.822], [2.792, 8.955, 5.405], [0.945, 6.808, 12.81], [8.244, 9.224, 11.599], [10.313, 5.781, 12.309], [7.137, 7.305, 10.284], [7.565, 1.646, 14.785], [0.823, 3.657, 5.663], [4.08, 8.495, 10.889], [6.026, 0.934, 10.031], [0.418, 9.064, 11.6], [8.004, 2.114, 11.213], [6.649, 0.412, 14.261], [3.788, 9.513, 8.206], [1.086, 4.467, 8.114], [6.609, 2.054, 5.553], [2.963, 7.455, 6.236], [4.38, 7.181, 10.018], [4.731, 3.863, 5.928], [5.557, 2.675, 11.94], [4.278, 5.622, 9.732], [4.02, 1.155, 5.4], [2.058, 4.033, 11.125], [9.399, 6.315, 11.103], [5.496, 8.835, 11.612], [8.201, 5.135, 7.235], [9.337, 1.757, 5.805], [6.716, 5.608, 6.666], [10.445, 1.933, 12.074], [8.079, 3.522, 7.263], [2.84, 0.066, 7.437], [6.01, 0.874, 8.428], [5.43, 4.848, 10.553], [5.057, 2.26, 6.086], [9.622, 5.495, 6.465], [9.518, 1.822, 10.773], [6.545, 1.505, 11.448], [3.342, 8.028, 7.713], [1.396, 0.926, 5.358], [5.08, 5.308, 6.653], [1.451, 8.33, 12.617], [7.636, 5.82, 13.545], [7.493, 1.018, 7.749], [0.637, 3.28, 13.911], [4.756, 4.793, 13.211], [1.676, 6.366, 6.252], [2.852, 5.203, 10.357], [6.979, 8.184, 11.641], [9.883, 2.901, 9.624], [4.261, 6.503, 5.855], [3.556, 9.596, 9.814], [9.273, 5.595, 13.569], [0.707, 5.04, 6.602], [9.608, 9.341, 10.699], [0.707, 1.94, 7.63], [2.881, 3.554, 12.445], [5.08, 1.998, 7.699], [6.541, 0.457, 12.664], [9.506, 4.212, 22.026], [4.802, -0.034, 17.693], [6.078, 6.988, 19.199], [4.254, 1.625, 23.132], [7.754, 1.626, 23.134], [6.48, 4.932, 17.422], [6.003, 5.574, 23.507], [2.234, 8.661, 18.269], [2.774, 9.882, 19.729], [9.463, 10.114, 15.885], [9.129, 4.165, 19.928], [1.287, -0.131, 15.446], [0.75, 8.349, 21.75], [9.507, 2.77, 23.556], [4.254, 8.348, 21.747], [10.059, 2.767, 16.328], [9.397, 1.455, 18.519], [4.258, 5.626, 21.548], [6.077, 9.77, 19.816], [0.357, 7.74, 17.864], [7.748, 8.347, 21.749], [9.499, 9.461, 22.033], [7.752, 5.628, 21.548], [9.5, 0.326, 23.506], [3.496, 2.24, 18.362], [9.82, 6.593, 16.561], [6.002, 9.464, 22.036], [7.758, 3.098, 21.74], [2.503, 2.767, 23.55], [9.598, 9.426, 18.067], [0.745, 5.419, 15.961], [4.952, 5.377, 15.741], [7.619, -0.108, 17.696], [0.754, 5.628, 21.547], [6.007, 4.214, 22.025], [6.003, 0.329, 23.512], [0.751, 6.871, 23.136], [6.019, 1.856, 19.679], [4.252, 6.872, 23.136], [3.906, 5.158, 17.405], [9.498, 8.016, 23.561], [6.027, 4.496, 19.912], [1.379, 3.601, 15.662], [5.18, 7.826, 16.678], [7.553, 5.526, 19.28], [0.752, 1.625, 23.13], [2.502, 5.572, 23.503], [4.256, 3.096, 21.738], [2.502, 0.326, 23.503], [0.75, 0.377, 21.547], [9.208, 9.664, 19.901], [9.958, 3.424, 18.323], [7.749, 6.872, 23.137], [5.487, 3.13, 16.309], [4.393, 0.732, 19.546], [2.502, 9.459, 22.031], [7.648, 0.858, 19.599], [4.323, 5.657, 19.289], [3.263, 4.118, 14.799], [2.51, 1.529, 15.735], [1.471, 3.438, 17.962], [7.564, 2.827, 17.545], [4.26, 0.377, 21.549], [2.502, 8.015, 23.559], [6.338, 8.651, 18.068], [0.944, 10.175, 17.465], [7.75, 0.378, 21.55], [0.754, 3.097, 21.736], [5.999, 8.019, 23.565], [2.506, 4.211, 22.025], [9.503, 5.574, 23.505], [6.005, 2.772, 23.551], [4.368, 1.442, 16.419], [2.65, 3.307, 18.689], [8.568, 1.446, 16.434], [3.977, 7.893, 15.969], [9.172, 7.916, 15.163], [1.51, 9.033, 14.058], [9.062, 5.192, 17.722], [10.792, 0.998, 14.205], [6.525, 3.615, 17.128], [3.832, 6.917, 15.055], [0.623, 4.567, 11.615], [7.438, 9.529, 14.7], [6.879, 5.608, 14.942], [5.179, 0.46, 14.914], [8.654, 9.149, 15.173], [8.216, 7.844, 17.772], [0.271, 2.079, 13.386], [3.562, 4.139, 13.461], [2.888, 4.134, 19.744], [2.989, 8.802, 16.376], [3.145, 7.205, 19.123]]}, "run_times": ["melt and quench of 2 cells with the learned potential PET-MAD, 64 runs (165 atoms): 3,891 to 7,274 s each on 4 vCPUs (AMD EPYC).", "r²SCAN relaxation, 127 runs (165 atoms): 132 to 909 s each on 16 vCPUs (AMD EPYC, Intel Xeon).", "HSE06 single point, 4 runs (165 atoms): 714 to 772 s each on 16 vCPUs (Intel Xeon)."]}